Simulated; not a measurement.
{"formula": "Na4Ag3PbF12", "space_group": "Im-3", "property": "effective masses", "method": {"name": "r²SCAN without spin–orbit coupling or phonons, as the bare bands' conductivity masses, averaged over each edge's carriers at 300 K", "program": "The DFT code and BoltzTraP2 26.3.1"}, "notes": ["The distance to the next band is the least at one k-point, among the states within 0.1 eV of the edge.", "A density-of-states mass is that of one band with both spins which would hold as many carriers.", "Spin–orbit coupling on its heavy atoms can change the masses markedly.", "Spin–orbit coupling splits a degenerate valence top, and in our tests on nine cubic crystals made the holes' density-of-states mass 1.8 times lighter.", "The moments are held in their order, which a real crystal may have lost at 300 K. Another order, even of nearly the same energy, can halve or double a heavy mass.", "Values are capped at 50 mₑ. A heavier mass is only rough, and the interpolation's noise can make it far too light.", "The remaining notes are on the crystal's structure and ground state.", "r²SCAN can choose the wrong magnetic order, or give one to a crystal that really has none."], "caution": "Some of these results are doubtful; see the notes after them.", "structure": {"cell": {"a": 8.169}, "sites": [["Na", "8c", 0.25, 0.25, 0.25], ["Ag", "6b", 0, 0.5, 0.5], ["Pb", "2a", 0, 0, 0], ["F", "24g", 0, 0.1641, 0.3036]], "relaxed_in": "r²SCAN", "starting_structure": "a calculated one from the Alexandria database"}, "values": {"electron_mass_mₑ": 39, "electron_density_of_states_mass_mₑ": 31, "effective_density_of_conduction_states_at_300_K_per_cm3": 4.3e+21, "conduction_bottom_at": "N", "distance_to_the_next_conduction_band_of_its_spin_eV": 0.0, "distance_to_the_conduction_bottom_of_the_other_spin_eV": 3.46, "hole_mass_mₑ": "over 50", "hole_density_of_states_mass_mₑ": 31, "effective_density_of_valence_states_at_300_K_per_cm3": 4.2e+21, "valence_top_at": "H", "distance_to_the_next_valence_band_of_its_spin_eV": 0.0, "distance_to_the_valence_top_of_the_other_spin_eV": 0.65}, "ground_state": {"method": "r²SCAN", "program": "dft", "energy_above_hull_meV_per_atom": 26, "magnetic_order": "ferromagnetic", "kind_of_order_is_decided_in_this_method": false}, "notes_on_the_results": {"notes": ["Holes, whose edge lies at H: 70 mₑ in all directions. Their density-of-states mass, that of one band with both spins which would hold as many carriers as all their valleys do, is 30.5 mₑ. Three bands of one spin meet at the edge, to within 5 meV. The other spin's edge lies about 0.65 eV lower.", "The gap of these bands, 1.34 eV, is well under HSE06's, 3.05, so their edges may be other states than the real ones, or have other shapes.", "A check of the slopes at some points suggests that the interpolation makes the electrons about 9% too heavy.", "The remaining notes are on the crystal's structure and ground state.", "The magnetic order is undecided, since the lowest states are too close to rank with confidence.", "Without a U, the gap in r²SCAN of a compound with moments on an open d shell can be several times too narrow."], "on_the_method": {"known_error": "We have no test on magnets or on bands as narrow as its electrons' and holes', whose masses depend strongly on the functional, and whose real carriers often hop as small polarons."}}, "run_times": {"this_property": ["r²SCAN single point with band energies, 5 runs (20 atoms, 6×6×6 k-mesh, spin-polarised): from 5 s (bands at 18 k-points) to 73 s (bands at 320 k-points) on 16 vCPUs, summing to 2.3 min.", "BoltzTraP2, band interpolation and Boltzmann transport (20 atoms, 6 bands, 79 irreducible k-points): 4 s on 4 vCPUs (AMD EPYC).", "Together these used 37 vCPU-minutes."]}}